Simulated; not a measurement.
{"formula": "Pb2TmSbO6", "space_group": "R-3", "property": "band gap under pressure", "method": {"name": "r²SCAN, from cells of slightly less and more volume with the shape and atoms relaxed, at 0 K", "program": "our DFT code", "known_error": "In our tests of r²SCAN on nine mostly stiff crystals without moments, the gap's dE/d ln V was on average 1.0 eV from the measured one and its dE/dP 7 meV per GPa, though a soft crystal's error per GPa can be many times that; none of those tests used our PAW files with 4f in the core."}, "notes": ["With 4f held in the core, the band edges are those of the other electrons, and the real crystal may have a 4f level between them.", "The slopes leave out spin–orbit coupling, which can change them.", "The remaining notes are on the crystal's structure and ground state.", "Tm is calculated as trivalent, with its 4f electrons held in the core, so their moment and levels are left out. Its PAW file is pslibrary's, regenerated with an added f projector that was set by agreement with VASP.", "Tm's empty 4f level may really lie below the conduction band, and narrow the gap.", "The gap in r²SCAN is usually too narrow, unless a real 4f level lies inside it.", "With spin–orbit coupling a gap in r²SCAN is usually too narrow, so it needn't be nearer the real one than the gap without."], "caution": "Some of these results are doubtful; see the notes after them.", "values": {"gap_slope_with_pressure_meV_per_GPa": 3.4, "gap_slope_with_log_volume_eV": -0.46, "least_direct_gap_slope_with_log_volume_eV": -0.46, "hydrostatic_bulk_modulus_GPa": 136}, "structure": {"cell": {"a": 5.887, "c": 14.068}, "sites": [["Pb", "6c", 0, 0, 0.2615], ["Tm", "3a", 0, 0, 0], ["Sb", "3b", 0, 0, 0.5], ["O", "18f", 0.0266, 0.4532, 0.2504]], "relaxed_in": "r²SCAN", "starting_structure": "a calculated one from the Materials Project"}, "ground_state": {"method": "r²SCAN", "program": "Our DFT code, and our DFT code for spin–orbit coupling", "energy_above_hull_meV_per_atom": 24, "band_gap_eV": 3.34, "band_gap_with_spin_orbit_eV": 3.03, "magnetic_order_without_4f_moments": "none"}, "notes_on_the_results": {"notes": ["With 2% less and more volume (steps of 0.02 in ln V), and the shape and atoms relaxed, the pressure changes by +2.93 and −2.52 GPa, which is a bulk modulus of 136 GPa. Each 1% of volume changes a by 0.34% and c by 0.32%.", "The r²SCAN gap changes by +11 meV when squeezed and by −8 meV when stretched, so dE/d ln V is −0.46 eV and dE/dP is 3.4 meV per GPa.", "The gap stays direct, so the least direct gap has nearly the same slope.", "A slope of under 1 eV in the volume is within the method's error, so even its sign is unsure.", "The remaining notes are on the crystal's structure and ground state.", "Another structure of this formula, one from the Materials Project in space group C2/c, lies 7 meV per atom below the crystal.", "The earlier builds can't add it with PAW files that hold 4f electrons in the core. The two runs' gaps are 3.03 eV with the coupling and 3.34 eV without it, and the gap that is given adds that change to the ground state's own."]}, "run_times": {"this_property": ["Our DFT code, r²SCAN relaxation in a fixed cell, 5 runs (10 atoms, 7×7×7 k-mesh): from 13 s (4 steps) to 23 s (5 steps) on 16 vCPUs, summing to 82 s.", "Our DFT code, r²SCAN single point with band energies, 3 runs (10 atoms, 4×4×4 k-mesh, bands at 45 k-points): 10 to 13 s each on 4 vCPUs (AMD EPYC), summing to 36 s.", "Together these used 24 vCPU-minutes."]}}